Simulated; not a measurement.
{"formula": "CsAuPo", "space_group": "Pmma", "property": "refractive index and optical absorption", "method": {"name": "r²SCAN with spin–orbit coupling, by independent particles, with the shift that would give HSE06's gap without the coupling, and without excitons, local fields or phonons", "program": "dft", "known_error": "In our tests it missed 15 measured gaps of compounds of Tl, Pb or Bi by 0.4 eV on average, mostly too low, and eight refractive indices were 4% too high."}, "notes": ["Each transition is smeared by 0.1 eV, which limits how well an onset is placed.", "The remaining notes are on the crystal's structure and ground state.", "Nearly all the compounds of Po from which the hull is built are copies of like elements' compounds, so a missing competing phase is likelier than usual.", "Without spin–orbit coupling, the gap in r²SCAN+rVV10 of a compound of Pb, Bi or Po can be far wider than the real one, as it is in PbTe and Bi₂Te₃.", "With spin–orbit coupling a gap in r²SCAN+rVV10 is usually too narrow, so it needn't be nearer the real one than the gap without."], "values": {"refractive_index_at_long_wavelengths": 2.78, "electronic_permittivity": 7.73, "refractive_index_at_589_nm": 3.6, "refractive_index_at_589_nm_by_polarisation": {"along a": 3.8, "along b": 2.31, "along c": 4.44}, "birefringence_at_long_wavelengths": 0.95, "birefringence_at_589_nm": 2.13, "abbe_number": null, "onset_of_direct_absorption_at_1_per_μm_eV": 1.34, "onset_above_band_gap_eV": 0.07, "onset_of_direct_absorption_at_10_per_μm_eV": 1.96, "direct_absorption_at_589_nm_per_μm": 16, "efficiency_of_an_ideal_solar_cell_0.5_μm_thick_by_direct_absorption_percent": 30.6}, "structure": {"cell": {"a": 5.959, "b": 5.506, "c": 7.372}, "sites": [["Cs", "2e", 0.25, 0, 0.2725], ["Au", "2b", 0, 0.5, 0], ["Po", "2f", 0.25, 0.5, 0.692]], "relaxed_in": "r²SCAN+rVV10", "starting_structure": "a guess, made by putting other elements into another crystal's structure, with its cell estimated from like compounds, by learned potentials and a fit to DFT's volumes"}, "ground_state": {"method": "r²SCAN+rVV10", "program": "dft", "energy_above_hull_meV_per_atom": 0, "magnetic_order": "none"}, "notes_on_the_results": {"notes": ["Every transition is moved up by 0.28 eV, which without the coupling would make the least direct gap 1.62 eV, as in HSE06. The coupling narrows r²SCAN's least direct gap by 0.28 eV, to 1.06 eV, which the shift makes 1.34 eV. It narrows r²SCAN's band gap by 0.33 eV, and the same change turns the 1.60 eV in HSE06 into 1.27 eV.", "Some polarisation reaches 1 per μm at 1.34 eV, and at 2.02 eV all of them do, a spread of 0.68 eV. By axis, it is first reached at 1.34 eV along a, 2.02 eV along b and 1.88 eV along c.", "Up to 8 eV, the mean ε₂, smoothed by 0.1 eV, has peaks of 10 at 2.4 eV and 7.4 at 3.7 eV.", "Light of 589 nm lies above the direct gap, so the index there is the real part of a complex one, which we haven't tested and which can change fast with the wavelength. The mean index doesn't rise from 656 nm to 486, where it is 3.44 and 2.81, so it has no Abbe number.", "Sunlight (AM1.5G) offers 36.9 mA/cm² above the band gap of 1.27 eV, of which a film 500 nm thick on a mirror, with no reflection at its front, absorbs 34.3 by direct transitions. With only the radiative loss of a perfect absorber with that gap, a film's efficiency would be 30.6%.", "Without the coupling, by the same functional and shift, absorption would reach 1 per μm at 1.86 eV, which is 0.26 eV above its band gap of 1.60 eV; the spread between polarisations would be 0.80 eV; at 589 nm the absorption would be 6.1 per μm and the index 3.53; a film's efficiency would be 21.9%."]}, "run_times": {"this_property": ["r²SCAN single point, 2 runs (6 atoms): 7 s (36 k-points) and 20 s (160 k-points) on 4 vCPUs (Intel Xeon).", "r²SCAN single point with band energies, 3 runs (6 atoms, 36 k-points): from 6 s (bands at 7 k-points) to 17 s (bands at 72 k-points) on 4 vCPUs (Intel Xeon), summing to 34 s.", "HSE06 single point with band energies (6 atoms, 64 k-points, bands at 3 k-points): 27 s on 16 vCPUs (Intel Xeon).", "r²SCAN+SOC single point with band energies (6 atoms, 36 k-points, with a search for the band edges over many further k-points): 2.9 min on 16 vCPUs (Intel Xeon).", "r²SCAN+SOC single point with independent-particle optics (6 atoms, 108 k-points, 2,916-point k-mesh for the optics, 82 empty bands): 43 min on 16 vCPUs (Intel Xeon).", "r²SCAN single point with independent-particle optics (6 atoms, 108 k-points, 2,916-point k-mesh for the optics, 41 empty bands): 67 s on 16 vCPUs (AMD EPYC).", "r²SCAN single point with independent-particle optics (6 atoms, 72 k-points, 41 empty bands, k·p interpolation between the k-points): 2.6 min on 4 vCPUs (Intel Xeon).", "Together these used 13 vCPU-hours."]}}